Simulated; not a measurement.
{"title": "A matched pair for the selective deposition of Ni: Ni(dmap)₂, with SiMe₃(NMe₂) as the inhibitor, on H-terminated Si and on SiO₂", "precursor": "Ni(dmap)₂ [bis(1-dimethylamino-2-propoxo)nickel]", "inhibitor": "SiMe₃(NMe₂) [(dimethylamino)trimethylsilane]", "co-reactant": "H₂ [hydrogen]", "series": ["Selective deposition: Ni(dmap)₂ [bis(1-dimethylamino-2-propoxo)nickel], after SiMe₃(NMe₂) [(dimethylamino)trimethylsilane], on two surfaces. The first is each member in turn, and the second is amorphous SiO₂ with 4.1 OH per nm²", "Selective deposition: each precursor, after SiMe₃(NMe₂) [(dimethylamino)trimethylsilane], on two surfaces. The first is Si(100)-(2×1), with one H on each dimer atom, and the second is amorphous SiO₂ with 4.1 OH per nm²"], "method": "Plane-wave PAW DFT, on periodic slabs. Learned potentials quenched any glass and proposed the poses and paths, and r²SCAN+rVV10 refined the lowest, so it gives the structures, bond lengths and charges. The other functionals' energies are single points on those structures, with hybrids only where the slab has a gap. A lower pose or path may exist, and only a few sorts of first reaction were searched. On a layer those were up to three sorts at what is left of the surface, and one attack on the inhibitor.", "known_errors": "Such calculations failed our test of whether they predict a measured selectivity. A kinetic rule, which we fixed beforehand, turned their energies into a call of growth on one surface, on the other, or with no selectivity. It was right for 22 of 50 published cases (44%), where always saying “no selectivity” is right for 25. Of the 25 selective cases it got 6 and had 3 backwards, and it called 9 of the other 25 selective. Where all the functionals agreed it was right for 19 of 38. On 24 further cases it got 11, as does that same guess. This tests the slabs, the energies and that rule together, and says nothing of any one energy's accuracy. The simpler comparisons of rates that are given here weren't tested themselves, and neither they nor the methods' agreement should be read as a forecast of whether or where a film grows. Each surface is one small, ideal patch, which is taken to stay as it is. A rate is that of the most reactive site that was found, however scarce, so a face with few such sites can seem as reactive as one with many. Steps, grain boundaries, dirt, later reactions, the precursor's decomposition in the gas and the growth of nuclei are left out, so a ratio of first steps' rates isn't a film's selectivity. This method's transition states missed our check against measurements: r²SCAN+rVV10 put 18 of 19, mostly of small molecules on silicon and metals, lower against the gas than experiments do, and was off by 0.38 eV on average (76% of their mean size, or 3.7 decades in a rate at 250 °C), and rev-vdW-DF2 by 0.30 eV (59%). A second check judged r²SCAN+rVV10's mean errors by pass marks that we fixed beforehand. Its measurements are mostly of small molecules, and its desorptions mostly of weakly bound ones, near 200 K. The 55 free-energy barriers to desorption from metals were 22% off, mostly too high, which passes, but is no better than guessing one value for all (rev-vdW-DF2 was 30% off, mostly too low, and misses). Without Au and Ag r²SCAN+rVV10's error is 32%, which would miss. The 31 on bare oxides and graphite were 18% off, which passes (rev-vdW-DF2 was 29% off, and misses). The 20 prefactors of desorption were 1.5 decades off, mostly too high, which only just passes, but is no better than guessing one value for all. The 16 free-energy barriers to a first reaction on metals were 26% off, mostly too low, which misses (rev-vdW-DF2 was 26% off, mostly too low, and misses). The 14 free-energy barriers to a layer's decomposition on metals were 51% off, mostly too high, which misses, and is no better than guessing one value for all (rev-vdW-DF2 was 50% off, and misses). The worst was four times too high, in a perfect layer that left its fragments no free site, and 3 more layers gave no value. The 10 chances that a precursor reacts at a collision were 4.2 decades off, too high in 8, which misses, and is no better than guessing one value for all (rev-vdW-DF2 was 4.0 decades off, too high in 8, and misses). About half of those references are our estimates from the dose that saturates a face, whereas the calculation is for its best site. The 12 chances that H₂ or CH₄ reacts at a collision with a metal were 1.6 decades off, too high in 12, which passes (rev-vdW-DF2 was 1.0 decades off, too high in 10, and passes). The 43 full layers' densities were 27% off, which misses. On metals the outcome was right for 42 of 43 molecules that react on heating, and 18 of 27 that leave whole, which misses. Another 5 of its slowest cases hadn't ended. No rate was checked for a precursor of Mo, Ru or Hf, on a native oxide, or for any precursor on a layer. Our H-terminated Si(100) is taken to keep all its H, but a dimer's loss of H₂ costs only 2.2 eV on average in r²SCAN+rVV10. So a hot face has some bare dimers, whose reactions are left out, and can outweigh those that are given. The SiO₂ slab isn't in its lowest form. The values here count from the slab as it was prepared, unless they say otherwise.", "definitions": "Energies are electronic ones, in eV, with no zero-point term. A binding energy, a top and a reaction energy count from the surface and the molecule apart, and are negative where they lie lower. A reaction's top is its highest saddle, or what stands in for one, and its products may lie higher still. Its barrier is that top above the whole molecule's bound state, as it's given. No barrier was searched between that state and the gas or a path's start, so the desorption barrier is taken as the binding's size. A reaction's values are those of the site where its path was followed, and its product may lie lower at another. A table of the fastest reaction's rates takes each method's own fastest at each temperature. But on a layer each reaction's way in from the gas was followed too, and gives the top where it's the harder step. A layer's loss counts from the intact layer, with any co-reactant apart. It's that of one of the better-held molecules, so a weaker one may go sooner, and the last ones later. A method that has no value for it is given r²SCAN+rVV10's in the fates. Those and the uptakes are a freshly dosed layer's, before any co-reactant. A star marks what is bound to the surface, and ·H a molecule or ligand that has taken up a hydrogen.", "rates": {"about": "Rates are by transition-state theory, from each named method's energies on r²SCAN+rVV10's structures, with a value for each temperature. The spread is the range of the methods' logarithms. rev-vdW-DF2 and optB88-vdW are close kin, so their agreement shows little. Gases are ideal, with their translation, rigid rotation, symmetry number and spin. Calculated vibrations are r²SCAN+rVV10's harmonic ones, of the whole molecule and of the surface's light atoms that it engages. A small imaginary one counts as real, and any under 50 cm⁻¹ is raised to that. Estimated vibrations come from a rule of ours, which turns a gas's rigid motions into soft vibrations and is fitted to calculated ones, so their prefactors are only typical ones. On 919 calculated states, most of them outside that fit, it misses the free energy's thermal part by 12% on average (about 13-fold in a rate at 280 °C), and by far more with bulky ligands, so it's shifted to match a like calculated state where there is one. For a bulky precursor that is bonded or reacting on an insulator's layer, that shift instead comes from fits of ours to how tightly its structure is held, made on about 4,000 calculated states. With each face left out in turn, they miss those states' thermal part by 5% on average (about threefold in a rate at 250 °C). They're less sure in the most crowded states, and at a top that is no saddle. Every site is taken to cover 0.2 nm², to match the calculated one, to ignore its neighbours and to trap each molecule that strikes it while it's empty. Desorption follows from that by detailed balance. “At once” marks a constant over kT/h, about 10¹³ s⁻¹, where this theory fails and no spread is given. A reaction's rate is how fast an unreacted site is converted for good, if that were its only reaction. A product can fall back until its by-product leaves, or until a further step uses it up, which is assumed to take a second. Only the time that a site spends unreacted is counted, so a rate can exceed that step's. A layer's group that leaves as a molecule counts as lost only once it's in the gas. The rate includes the wait for a molecule, so it can't exceed the collisions, and methods that all reach that limit may still differ on the barrier. Tunnelling, other conformers and a weakly bound molecule's free gliding are left out, so the spread isn't the whole error. These are single steps on an ideal face, and not rates of growth.", "celsius": [150, 250, 350], "pressures_Pa": {"precursor": 10, "inhibitor": 100, "co-reactant": 100}}, "surfaces": {"H-terminated Si": {"is": "Si(100)-(2×1), with one H on each dimer atom", "note": "This is the flat monohydride, whereas a wafer that was last cleaned in HF is rougher and richer in H.", "slab's_band_edges_from_the_vacuum_eV": {"r²SCAN+rVV10": {"highest_filled": -5.39, "lowest_empty": -3.4}, "HSE06-D3(BJ)": {"highest_filled": -5.63, "lowest_empty": -3.21}}}, "SiO₂": {"is": "amorphous SiO₂ with 4.1 OH per nm²", "note": "This is one patch of 1.5 nm² of one glass, whose sites differ from each other and from other patches'. It has strained small rings, and hollows about 5 Å deep.", "slab's_band_edges_from_the_vacuum_eV": {"r²SCAN+rVV10": {"highest_filled": -8.15, "lowest_empty": -1.93}, "HSE06-D3(BJ)": {"highest_filled": -9.09, "lowest_empty": -1.75}}}}, "precursor_on_the_clean_surfaces": {"H-terminated Si": {"cell": "2.36 nm², 160 atoms before the gas, 2×2 k-points and 540 eV", "whole_molecule": {"held_by": "no bond or hydrogen bond, going by distances", "shortest_distances_Å": {"its O to the face's H": 2.48}, "binding_energy_eV": {"r²SCAN+rVV10": -0.65, "rev-vdW-DF2": -0.64, "optB88-vdW": -0.88, "HSE06-D3(BJ)": -0.8, "spread": "0.24 eV (37%)"}, "vibrations": "calculated", "desorption": {"log10_rate_constant_per_second": {"r²SCAN+rVV10": [11.4, 12.6, "at once"], "rev-vdW-DF2": [11.4, 12.7, "at once"], "optB88-vdW": [8.6, 10.4, 11.5], "HSE06-D3(BJ)": [9.6, 11.2, 12.2], "spread": [2.8, 2.3, null]}}}, "fastest_reaction_by_r²SCAN+rVV10_at_250_C": {"equation": "Si–H* + Ni(dmap)₂ → Si–Ni(dmap)* + Hdmap", "doubts": ["Some of these results are doubtful; see the notes after them."], "sort": "exchange of its dmap with the face's Si–H", "lengths_at_its_top_Å": {"Si–H, parting": 2.76, "H–O, forming": 0.98, "Ni–Si, forming": 3.0}, "barrier_eV": {"r²SCAN+rVV10": 0.77, "rev-vdW-DF2": 0.85, "optB88-vdW": 0.89, "HSE06-D3(BJ)": 0.64, "spread": "0.25 eV (32%)"}, "top_eV": {"r²SCAN+rVV10": 0.13, "rev-vdW-DF2": 0.21, "optB88-vdW": 0.01, "HSE06-D3(BJ)": -0.16, "spread": "0.37 eV (285%)"}, "reaction_energy_with_the_by_product_in_the_gas_eV": {"rev-vdW-DF2": 0.86, "optB88-vdW": 0.8, "HSE06-D3(BJ)": 0.29}, "the_same_with_the_product_settled_to_a_lower_form_which_the_rates_do_not_use_eV": {"r²SCAN+rVV10": 0.07, "rev-vdW-DF2": -0.13, "optB88-vdW": -0.12, "HSE06-D3(BJ)": 0.08, "spread": "0.21 eV"}, "desorption_barrier_of_the_by_product_eV": {"r²SCAN+rVV10": 1.12, "rev-vdW-DF2": 0.83, "optB88-vdW": 1.03, "HSE06-D3(BJ)": 1.07, "spread": "0.29 eV (26%)"}, "vibrations": "calculated", "notes_on_the_results": {"doubts": ["The total spin changes on its way, and that crossing wasn't calculated."]}}, "log10_rate_of_the_fastest_reaction_per_site_per_second": {"r²SCAN+rVV10": [-5.2, -4.4, -3.9], "rev-vdW-DF2": [-6.2, -5.2, -4.6], "optB88-vdW": [-4.0, -3.3, -3.0], "HSE06-D3(BJ)": [-1.8, -1.7, -1.6], "spread": [4.4, 3.5, 3.0]}, "other_reactions": [{"equation": "Ni(dmap)₂ → Ni(dmap)* + dmap*, opening one of the face's Si–Si bonds", "doubts": ["Some of these results are doubtful; see the notes after them."], "r²SCAN+rVV10": {"reaction_energy_eV": 0.04}, "notes_on_the_results": {"doubts": ["At 250 °C its product mostly falls back.", "Its reaction energy is that of a lower form of the product, to which no way was calculated."]}}]}, "SiO₂": {"cell": "1.45 nm², 101 atoms before the gas, 1×1 k-points and 540 eV", "whole_molecule": {"held_by": "2 hydrogen bonds between its O and the face's H", "shortest_distances_Å": {"its O to the face's H": 1.37}, "bader_charge_of_the_bound_molecule_e": 0.19, "binding_energy_eV": {"r²SCAN+rVV10": -1.97, "rev-vdW-DF2": -1.84, "optB88-vdW": -2.22, "HSE06-D3(BJ)": -2.06, "ωB97M-V": -1.96, "spread": "0.38 eV (19%)"}, "vibrations": "calculated", "desorption": {"log10_rate_constant_per_second": {"r²SCAN+rVV10": [-3.7, 0.7, 3.6], "rev-vdW-DF2": [-2.1, 1.9, 4.7], "optB88-vdW": [-6.6, -1.7, 1.6], "HSE06-D3(BJ)": [-4.7, -0.1, 2.9], "ωB97M-V": [-3.6, 0.8, 3.7], "spread": [4.5, 3.6, 3.1]}}}, "fastest_reaction_by_r²SCAN+rVV10_at_250_C": {"equation": "O–H* + Ni(dmap)₂ → O–Ni(dmap)* + Hdmap", "doubts": ["Some of these results are doubtful; see the notes after them."], "sort": "exchange of its dmap with the face's O–H", "lengths_at_its_top_Å": {"O–H, parting": 1.06, "H–O, forming": 1.4, "Ni–O, forming": 2.52}, "barrier_eV": {"r²SCAN+rVV10": 0.46, "rev-vdW-DF2": 0.53, "optB88-vdW": 0.52, "HSE06-D3(BJ)": 0.25, "ωB97M-V": 0.33, "spread": "0.28 eV (61%)"}, "top_eV": {"r²SCAN+rVV10": -1.51, "rev-vdW-DF2": -1.31, "optB88-vdW": -1.69, "HSE06-D3(BJ)": -1.81, "ωB97M-V": -1.63, "spread": "0.50 eV (33%)"}, "reaction_energy_with_the_by_product_in_the_gas_eV": {"r²SCAN+rVV10": -0.28, "rev-vdW-DF2": 0.06, "optB88-vdW": -0.13, "HSE06-D3(BJ)": -0.78, "ωB97M-V": -0.48, "spread": "0.84 eV (300%)"}, "desorption_barrier_of_the_by_product_eV": {"r²SCAN+rVV10": 1.54, "rev-vdW-DF2": 1.09, "optB88-vdW": 1.31, "HSE06-D3(BJ)": 1.32, "ωB97M-V": 1.59, "spread": "0.50 eV (32%)"}, "vibrations": "calculated and estimated", "notes_on_the_results": {"doubts": ["The total spin changes on its way, and that crossing wasn't calculated.", "Its top has no imaginary vibration among the atoms that were moved, so it's very flat, or needs more of the face to move."]}}, "log10_rate_of_the_fastest_reaction_per_site_per_second": {"r²SCAN+rVV10": [1.1, 4.0, 4.1], "rev-vdW-DF2": [-1.5, 2.6, 3.9], "optB88-vdW": [-3.7, 0.9, 3.7], "HSE06-D3(BJ)": [4.2, 4.2, 4.1], "ωB97M-V": [3.4, 4.1, 4.1], "spread": [7.9, 3.3, 0.4]}}}, "inhibitor_on_the_clean_surfaces": {"H-terminated Si": {"cell": "1.18 nm², 80 atoms before the gas, 2×2 k-points and 510 eV", "whole_molecule": {"held_by": "no bond or hydrogen bond, going by distances", "shortest_distances_Å": {"its N to the face's H": 2.29}, "binding_energy_eV": {"r²SCAN+rVV10": -0.45, "rev-vdW-DF2": -0.45, "optB88-vdW": -0.61, "HSE06-D3(BJ)": -0.55, "ωB97M-V": -0.53, "spread": "0.16 eV (36%)"}, "vibrations": "calculated", "desorption": {"log10_rate_constant_per_second": {"r²SCAN+rVV10": [12.8, "at once", "at once"], "rev-vdW-DF2": [12.8, "at once", "at once"], "optB88-vdW": [10.9, 12.0, 12.8], "HSE06-D3(BJ)": [11.6, 12.6, "at once"], "ωB97M-V": [11.9, 12.8, "at once"], "spread": [1.9, null, null]}}}, "fastest_reaction_by_r²SCAN+rVV10_at_250_C": {"equation": "Si–H* + SiMe₃(NMe₂) → Si–SiMe₃* + HNMe₂", "sort": "exchange of its NMe₂ with the face's Si–H", "lengths_at_its_top_Å": {"Si–H, parting": 2.41, "H–N, forming": 1.02, "Si–Si, forming": 2.81}, "barrier_eV": {"r²SCAN+rVV10": 1.22, "rev-vdW-DF2": 1.15, "optB88-vdW": 1.23, "HSE06-D3(BJ)": 1.08, "ωB97M-V": 1.31, "spread": "0.23 eV (19%)"}, "top_eV": {"r²SCAN+rVV10": 0.77, "rev-vdW-DF2": 0.7, "optB88-vdW": 0.62, "HSE06-D3(BJ)": 0.53, "ωB97M-V": 0.78, "spread": "0.25 eV (32%)"}, "reaction_energy_with_the_by_product_in_the_gas_eV": {"r²SCAN+rVV10": 0.11, "rev-vdW-DF2": 0.04, "optB88-vdW": 0.01, "HSE06-D3(BJ)": -0.16, "ωB97M-V": 0.1, "spread": "0.27 eV (245%)"}, "desorption_barrier_of_the_by_product_eV": {"r²SCAN+rVV10": 0.29, "rev-vdW-DF2": 0.29, "optB88-vdW": 0.38, "HSE06-D3(BJ)": 0.33, "ωB97M-V": 0.33, "spread": "0.09 eV (31%)"}, "vibrations": "calculated", "log10_prefactor_per_second_at_250_C": 11.1}, "log10_rate_of_the_fastest_reaction_per_site_per_second": {"r²SCAN+rVV10": [-12.6, -10.4, -8.8], "rev-vdW-DF2": [-11.7, -9.6, -8.2], "optB88-vdW": [-10.9, -8.9, -7.6], "HSE06-D3(BJ)": [-9.7, -8.0, -6.9], "ωB97M-V": [-12.7, -10.4, -8.9], "spread": [3.0, 2.0]}, "other_reactions": [{"equation": "Si–H* + SiMe₃(NMe₂) → Si–NMe₂* + SiHMe₃", "r²SCAN+rVV10": {"reaction_energy_with_the_by_product_in_the_gas_eV": -0.03}}, {"equation": "SiMe₃(NMe₂) → SiMe₃* + NMe₂*, opening one of the face's Si–Si bonds", "r²SCAN+rVV10": {"top_eV": 1.59, "reaction_energy_eV": 0.04}}]}, "SiO₂": {"cell": "1.45 nm², 101 atoms before the gas, 1×1 k-points and 540 eV", "whole_molecule": {"held_by": "1 hydrogen bond between its N and the face's H", "shortest_distances_Å": {"its N to the face's H": 1.61}, "its_most_stretched_bond": "Si–N, by 3%", "bader_charge_of_the_bound_molecule_e": 0.12, "binding_energy_eV": {"r²SCAN+rVV10": -1.08, "rev-vdW-DF2": -1.06, "HSE06-D3(BJ)": -1.18, "ωB97M-V": -1.06}, "vibrations": "calculated", "desorption": {"log10_prefactor_per_second_at_250_C": 18.4, "log10_rate_constant_per_second": {"r²SCAN+rVV10": [6.5, 8.8, 10.3], "rev-vdW-DF2": [6.8, 9.0, 10.5], "optB88-vdW": [4.0, 6.7, 8.6], "HSE06-D3(BJ)": [5.4, 7.9, 9.6], "ωB97M-V": [6.9, 9.1, 10.6], "spread": [2.9, 2.0]}}}, "fastest_reaction_by_r²SCAN+rVV10_at_250_C": {"equation": "O–H* + SiMe₃(NMe₂) → O–SiMe₃* + HNMe₂", "doubts": ["Some of these results are doubtful; see the notes after them."], "sort": "exchange of its NMe₂ with the face's O–H", "lengths_at_its_top_Å": {"O–H, parting": 2.16, "H–N, forming": 1.02, "Si–O, forming": 1.93}, "barrier_eV": {"r²SCAN+rVV10": 0.45, "rev-vdW-DF2": 0.48, "optB88-vdW": 0.43, "HSE06-D3(BJ)": 0.54, "ωB97M-V": 0.38, "spread": "0.16 eV (36%)"}, "top_eV": {"r²SCAN+rVV10": -0.64, "rev-vdW-DF2": -0.59, "optB88-vdW": -0.87, "HSE06-D3(BJ)": -0.64, "ωB97M-V": -0.68, "spread": "0.28 eV (44%)"}, "reaction_energy_with_the_by_product_in_the_gas_eV": {"r²SCAN+rVV10": -0.99, "rev-vdW-DF2": -0.92, "optB88-vdW": -1.02, "HSE06-D3(BJ)": -1.01, "ωB97M-V": -1.0, "spread": "0.10 eV (10%)"}, "desorption_barrier_of_the_by_product_eV": {"r²SCAN+rVV10": 0.51, "rev-vdW-DF2": 0.47, "optB88-vdW": 0.66, "HSE06-D3(BJ)": 0.54, "ωB97M-V": 0.54, "spread": "0.19 eV (37%)"}, "vibrations": "calculated", "log10_prefactor_per_second_at_250_C": 12.1, "notes_on_the_results": {"doubts": ["An approximate top stands in for its transition state, so its rate is rough.", "Its top is a saddle that a separate search of ours found, and wasn't converged again here."]}}, "log10_rate_of_the_fastest_reaction_per_site_per_second": {"r²SCAN+rVV10": [4.4, 3.3, 2.6], "rev-vdW-DF2": [3.8, 2.8, 2.2], "optB88-vdW": [5.2, 5.1, 4.4], "HSE06-D3(BJ)": [4.1, 3.3, 2.6], "ωB97M-V": [4.8, 3.7, 2.9], "spread": [1.4, 2.3, 2.2]}}}, "inhibitor_layers": {"H-terminated Si": {"no_layer": "No layer was built, since by r²SCAN+rVV10 the whole molecule leaves within a second even at 100 °C, and no reaction that was found would leave a lasting product within an hour at 1 kPa and up to 400 °C."}, "SiO₂": {"form": "a layer of SiC₃H₉ from SiMe₃(NMe₂), held by Si–O bonds, in place of some of the face's H (SiMe₃(NMe₂) + H* → SiC₃H₉* + C₂H₇N)", "molecules_in_the_cell": 4, "molecules_per_nm2": 2.8, "height_Å": 3.1, "bonds_to_the_face": {"Si–O": {"for_each_molecule": 1.0, "mean_Å": 1.67}}, "share_of_the_face_hidden_from_above": 0.79, "widest_opening_from_above_Å": 3.2, "widest_opening_with_one_missing_Å": 5.1, "face's_protons_left_in_the_cell": {"O–H": 2}, "energy_of_adding_the_first_eV": {"r²SCAN+rVV10": -1.06, "rev-vdW-DF2": -0.97, "optB88-vdW": -1.11, "HSE06-D3(BJ)": -1.12, "ωB97M-V": -1.06, "spread": "0.15 eV (14%)"}, "loss_by_heat": {"equation": "C₃H₉OSi* + H* → C₃H₁₀OSi", "doubts": ["Some of these results are doubtful; see the notes after them."], "top_eV": {"r²SCAN+rVV10": 1.49, "rev-vdW-DF2": 1.39, "optB88-vdW": 1.46, "HSE06-D3(BJ)": 1.59, "ωB97M-V": 1.52, "spread": "0.20 eV (13%)"}, "reaction_energy_with_the_by_product_in_the_gas_eV": {"r²SCAN+rVV10": 2.16, "rev-vdW-DF2": 1.95, "optB88-vdW": 2.21, "HSE06-D3(BJ)": 2.31, "ωB97M-V": 2.17, "spread": "0.36 eV (17%)"}, "vibrations": "calculated and estimated", "log10_rate_per_molecule_per_second": {"r²SCAN+rVV10": [-5.6, -1.4, 1.1], "rev-vdW-DF2": [-3.7, -0.4, 1.9], "optB88-vdW": [-6.0, -1.5, 1.2], "HSE06-D3(BJ)": [-7.2, -2.5, 0.2], "ωB97M-V": [-5.7, -1.7, 0.8], "spread": [3.5, 2.1, 1.7]}, "notes_on_the_results": {"doubts": ["Its top has no imaginary vibration among the atoms that were moved, so it's very flat, or needs more of the face to move.", "A path with a saddle 0.28 eV lower was passed over, for its poorer product or its other stages.", "The step C₃H₉OSi* + H* → C₃H₁₀OSi uses up a cell's 2 remaining acidic H, so by itself it can take at most 2 of its 4 molecules, and only thins the layer.", "The layer is crowded, in that its weakest molecule gains 0.4 eV less than a lone one in r²SCAN+rVV10. Any one molecule's loss can relieve that, so a fast loss may only thin the layer."]}}, "loss_by_H₂": {"equation": "C₃H₉Si* + H₂ → C₃H₁₀Si + H*", "doubts": ["Some of these results are doubtful; see the notes after them."], "top_eV": {"r²SCAN+rVV10": 2.46, "rev-vdW-DF2": 2.38, "optB88-vdW": 2.44, "HSE06-D3(BJ)": 2.45, "ωB97M-V": 2.59, "spread": "0.21 eV (9%)"}, "reaction_energy_with_the_by_product_in_the_gas_eV": {"rev-vdW-DF2": 1.13, "optB88-vdW": 1.4, "HSE06-D3(BJ)": 1.21, "ωB97M-V": 1.29}, "vibrations": "calculated", "log10_rate_per_molecule_per_second": {"rev-vdW-DF2": [-24.9, -19.4, -15.7], "optB88-vdW": [-25.6, -20.0, -16.1], "HSE06-D3(BJ)": [-25.7, -16.2], "ωB97M-V": [-27.4, -21.4, -17.4]}, "notes_on_the_results": {"doubts": ["The layer is crowded, in that its weakest molecule gains 0.4 eV less than a lone one in r²SCAN+rVV10. Any one molecule's loss can relieve that, so a fast loss may only thin the layer."]}}}}, "precursor_on_a_full_layer": {"SiO₂": {"note": "These take the layer as given, though r²SCAN+rVV10 doesn't show it to stay at 350 °C.", "cell": "1.45 nm², with 149 atoms in the slab and its layer, 1×1 k-points and a cutoff of 540 eV", "doubts": ["Some of these results are doubtful; see the notes after them."], "whole_molecule": {"held_by": "no bond or hydrogen bond, going by distances", "shortest_distances_Å": {"its H to an inhibitor's H": 2.21}, "height_of_its_Ni_above_the_undisturbed_layer's_highest_heavy_atom_Å": 2.6, "bader_charge_of_the_bound_molecule_e": 0.0, "binding_energy_eV": {"r²SCAN+rVV10": -0.6, "rev-vdW-DF2": -0.56, "optB88-vdW": -0.89, "HSE06-D3(BJ)": -0.68, "ωB97M-V": -0.7, "spread": "0.33 eV (55%)"}, "vibrations": "estimated", "desorption": {"log10_rate_constant_per_second": {"r²SCAN+rVV10": ["at once", "at once", "at once"], "rev-vdW-DF2": ["at once", "at once", "at once"], "optB88-vdW": [9.7, 11.5, 12.7], "HSE06-D3(BJ)": [12.2, "at once", "at once"], "ωB97M-V": [12.0, "at once", "at once"]}}}, "fastest_reaction_by_r²SCAN+rVV10_at_250_C": {"equation": "O–[C₃H₉Si]* + Ni(dmap)₂ → O–Ni(dmap)* + [C₃H₉Si]dmap, where the inhibitor's group is in square brackets", "doubts": ["Its way in between the inhibitors wasn't followed all the way from the gas, and may have a higher point."], "sort": "an attack across the Si–O bond that anchors the inhibitor", "lengths_at_its_top_Å": {"Si–O, parting": 2.17, "Si–O, forming": 1.84, "Ni–O, forming": 1.91}, "barrier_eV": {"r²SCAN+rVV10": 2.63, "rev-vdW-DF2": 2.94, "optB88-vdW": 2.72, "HSE06-D3(BJ)": 2.76, "ωB97M-V": 2.22, "spread": "0.72 eV (27%)"}, "top_eV": {"r²SCAN+rVV10": 2.03, "rev-vdW-DF2": 2.38, "optB88-vdW": 1.84, "HSE06-D3(BJ)": 2.07, "ωB97M-V": 1.52, "spread": "0.86 eV (42%)"}, "reaction_energy_with_the_by_product_in_the_gas_eV": {"r²SCAN+rVV10": 0.69, "rev-vdW-DF2": 1.07, "optB88-vdW": 0.95, "HSE06-D3(BJ)": 0.38, "ωB97M-V": 0.51, "spread": "0.69 eV (100%)"}, "desorption_barrier_of_the_by_product_eV": "The products lie under 0.1 eV higher apart than where the path ended, which may be a strained state.", "vibrations": "estimated", "log10_prefactor_per_second_at_250_C": 12.0}, "notes_on_the_results": {"doubts": ["The bound precursor comes within 2.6 Å of its periodic image, so its energy includes that contact."]}}}, "precursor_on_a_layer_with_one_molecule_missing": {"SiO₂": {"note": "These take the layer as given, though r²SCAN+rVV10 doesn't show it to stay at 350 °C.", "cell": "1.45 nm², with 137 atoms in the slab and its layer, 1×1 k-points and a cutoff of 540 eV", "whole_molecule": {"held_by": "hydrogen bonding of its O to the face's H", "shortest_distances_Å": {"its O to the face's H": 1.52}, "bader_charge_of_the_bound_molecule_e": 0.08, "binding_energy_eV": {"r²SCAN+rVV10": -0.94, "rev-vdW-DF2": -0.79, "optB88-vdW": -1.22, "HSE06-D3(BJ)": -0.97, "ωB97M-V": -1.06, "spread": "0.43 eV (46%)"}, "vibrations": "estimated", "desorption": {"log10_prefactor_per_second_at_250_C": 19.0, "log10_rate_constant_per_second": {"r²SCAN+rVV10": [9.2, 11.1, 12.3], "rev-vdW-DF2": [10.9, 12.5, "at once"], "optB88-vdW": [5.8, 8.4, 10.1], "HSE06-D3(BJ)": [8.8, 10.8, 12.1], "ωB97M-V": [7.7, 9.9, 11.3], "spread": [5.1, 4.1, null]}}}, "fastest_reaction_by_r²SCAN+rVV10_at_250_C": {"equation": "O–H* + Ni(dmap)₂ → O–Ni(dmap)* + Hdmap", "sort": "exchange of its dmap with the face's O–H", "vibrations": "estimated", "notes_on_the_results": {"doubts": ["Its energy rises all the way to its products, with no transition state.", "In the learned potential its products didn't keep the equation's bonds while they lay together on the surface, so only their energy apart is given."]}}, "other_reactions": [{"equation": "O–[C₃H₉Si]* + Ni(dmap)₂ → O–Ni(dmap)* + [C₃H₉Si]dmap, where the inhibitor's group is in square brackets"}]}}, "comparison": {"about": "These are calculated steps on ideal slabs, and no forecast of whether or where a film grows, even where the methods agree. A rule that we built on such steps called 22 of 50 published cases of selective deposition rightly (44%), where always saying “no selectivity” gets 25. What follows comes from the same states as the rates above. The precursor's uptake is how often an empty site gains it for at least a second. Where the bound molecule stays that long, every collision is assumed to count, less any that a calculated saddle before that state turns back. Otherwise it's the collisions times the chance of its likeliest reaction that leaves its central atom there. It has a range where a product can fall back or carry that atom off, or where the whole molecule, if it ignored its neighbours, would fill most sites but leaves within a second, as the further step that uses that state up takes a second or no time. Where r²SCAN+rVV10 has a by-product leave within that second, its calculated exit is the further step, and gives no range. By our own criterion the inhibitor stays where a lone molecule takes the layer's form within 100 s at 100 Pa, and then can't return to the gas within a second. A form that loses an H to a metal, or an acidic one to a bare metallic nitride's N or a metal's adsorbed O (whose hop to the metal is assumed), stays instead unless it's over 0.2 eV uphill in free energy, with that H adsorbed or gone as H₂ at 0.1 Pa, and always where we lack the H's energy. The layer is then taken to be complete, unless heat removes one of its molecules, or takes one over the top of a scission on a metal (other than a β hydrogen's), within a second, which may only thin it, and the precursor then has no rate. Nor has it where a form that wouldn't last crosses such a top, or loses one of two fragments other than H, sooner than it returns to the gas. Otherwise, where no form stays the surface is taken to be clean, though a few molecules may still break there, and where only another form does, whose layer wasn't calculated, the precursor has no rate. A layer is full by our own cut-off on what a further molecule gains, and a missing molecule's site is as it was before the inhibitor came. Further bonds, cross-links and reactions of a molecule's leftover ligands are left out, and only a few sorts of loss were searched. A form that has given off a by-product is assumed not to return, though on a hydroxylated oxide it might, by taking a neighbouring OH's proton.", "the_inhibitor's_fate": {"H-terminated Si": {"r²SCAN+rVV10": ["reacts too slowly to stay", "reacts too slowly to stay", "reacts too slowly to stay"], "rev-vdW-DF2": ["reacts too slowly to stay", "reacts too slowly to stay", "reacts too slowly to stay"], "optB88-vdW": ["reacts too slowly to stay", "reacts too slowly to stay", "reacts too slowly to stay"], "HSE06-D3(BJ)": ["reacts too slowly to stay", "reacts too slowly to stay", "reacts too slowly to stay"], "ωB97M-V": ["reacts too slowly to stay", "reacts too slowly to stay", "reacts too slowly to stay"]}, "SiO₂": {"r²SCAN+rVV10": ["stays", "stays", "is thinned by heat"], "rev-vdW-DF2": ["stays", "stays", "is thinned by heat"], "optB88-vdW": ["stays", "stays", "is thinned by heat"], "HSE06-D3(BJ)": ["stays", "stays", "is thinned by heat"], "ωB97M-V": ["stays", "stays", "is thinned by heat"]}}, "log10_of_the_precursor's_uptake_on_H-terminated Si_over_that_on_SiO₂": {"without the inhibitor": {"r²SCAN+rVV10": [-9.4, -8.6, -8.0], "rev-vdW-DF2": [-10.4, -9.3, -8.5], "optB88-vdW": [-8.2, -7.5, -7.1], "HSE06-D3(BJ)": [-6.0, -5.9, -5.7], "spread": [4.4, 3.4, 2.8]}}, "at_250_C": {"the inhibitor": "By r²SCAN+rVV10, on H-terminated Si the inhibitor reacts too slowly to stay, and on SiO₂ it stays. On SiO₂ the inhibitor's own barrier is rough, as its top is no saddle. On SiO₂ heat removes a better-held molecule of the layer in very roughly 10^1 s (C₃H₉OSi* + H* → C₃H₁₀OSi, +2.2 eV), but that uses up the acidic H, and so only thins it. What that leaves can differ from the calculated gap. On SiO₂ one more molecule would still lower the free energy, by about 0.5 eV. On SiO₂ our full layer is denser than most measured trimethylsilyl layers on silica, so a real one may block far less.", "without the inhibitor": "By r²SCAN+rVV10, on H-terminated Si the precursor is taken up by reacting (Si–H* + Ni(dmap)₂ → Si–Ni(dmap)* + Hdmap), at about 10^-4 s⁻¹. On SiO₂ the precursor is taken up by reacting (O–H* + Ni(dmap)₂ → O–Ni(dmap)* + Hdmap), at about 10^4 s⁻¹. Its calculated uptake is at least tenfold faster on SiO₂ by all 4 methods."}}}